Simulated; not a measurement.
{"formula": "CuTcCl6", "space_group": "C2/m", "property": "relaxed structure and formation energy", "method": {"name": "r²SCAN+rVV10", "program": "dft", "known_error": "On layered crystals in our tests, it missed measured formation enthalpies by 0.08 eV per atom and volumes by 1.9% on average. Its competing phases and elements may have used any of our builds. Put on one zero, their energies agreed within 0.13 meV per atom in nine of ten, but about one magnetic run in fifty ended in another state."}, "notes": ["A learned potential took the relaxation's first steps, and DFT finished it. No distortion of lower symmetry was looked for, except any that an order of spins or orbitals brings, so the crystal may be unstable against one.", "The hull is built from a list of measured and predicted phases of these elements, in the same method. Most of those were relaxed by a learned potential and then loosely by DFT, which in a few left the potential's cell as it was.", "In our tests the cohesive energies of 22 transition metals missed by 0.4 eV per atom on average, and a compound carries its elements' errors in proportion.", "The density takes Tc's mass number as 98.", "A label such as Cl1 counts that element's sites, in the structure's order.", "The formation energy is relative to fcc Cu, hcp Tc and Cl₂ molecules.", "Our list of phases has no other structure of this formula, so none was compared.", "r²SCAN binds monovalent Cu in halides too weakly against divalent Cu and the metal, by 0.3 to 0.5 eV for each Cu atom in our tests against measurement. So it makes the real CuCl, CuBr and CuI unstable, and halides with less Cu too stable.", "Technetium has no stable isotope, so this crystal is radioactive.", "Its gap is called direct or indirect in the zone of the magnetic cell, which is twice as large as the crystal's primitive cell and folds its bands.", "Without a U, the gap in r²SCAN+rVV10 of a compound with moments on an open d shell can be several times too narrow.", "r²SCAN+rVV10 can choose the wrong magnetic order, or give one to a crystal that really has none."], "values": {"formation_energy_eV_per_atom": -0.927, "energy_above_hull_meV_per_atom": 24, "cohesive_energy_eV_per_atom": 3.26, "band_gap_eV": 0.34, "gap_is_direct": false, "least_direct_gap_eV": 0.67, "density_g_per_cm3": 3.44, "volume_Å3_per_atom": 22.61, "magnetic_order": "antiferromagnetic", "kind_of_order_is_decided_in_this_method": true, "net_moment_μB_per_formula_unit": 0.0, "dimensions_of_bonding": 2, "is_polar": false, "nearest_neighbours_Å": {"Cu–Cl": 2.3, "Tc–Cl": 2.32}, "neighbours": {"Cu": "6 Cl (4 at 2.30 and 2 at 2.80 Å) [CuCl₆ octahedron, uneven bonds]", "Tc": "6 Cl (2 at 2.32 and 4 at 2.38 Å) [TcCl₆ octahedron, angles 85 to 95°]", "Cl1": "1 Tc at 2.32 Å and 1 Cu at 2.80 Å (Tc–Cl–Cu 180°)", "Cl2": "1 Cu at 2.30 Å and 1 Tc at 2.38 Å (Cu–Cl–Tc 93°)"}, "shortest_distances_of_other_pairs_Å": {"Cu–Tc": 3.4}, "lowest_mixture_of_other_formulas": [{"formula": "TcCl4", "space_group": "Pbca", "share_of_atoms": 0.625, "formation_energy_eV_per_atom": -1.039, "structure_is_from": "the Materials Project"}, {"formula": "CuCl2", "space_group": "C2/m", "share_of_atoms": 0.375, "formation_energy_eV_per_atom": -0.804, "structure_is_from": "the Materials Project"}], "energy_above_that_mixture_meV_per_atom": 24}, "structure": {"cell": {"a": 6.136, "b": 10.404, "c": 6.15, "beta": 112.89}, "sites": [["Cu", "2a", 0, 0, 0], ["Tc", "2d", 0, 0.5, 0.5], ["Cl", "4i", 0.2749, 0, 0.7271], ["Cl", "8j", 0.2397, 0.1548, 0.2422]], "relaxed_in": "r²SCAN+rVV10", "before_relaxation": {"source": "a calculated one from the Alexandria database", "space_group": "C2/m", "cell": {"a": 6.515, "b": 11.573, "c": 6.515, "beta": 116.74}, "sites": [["Cu", "2a", 0, 0, 0], ["Tc", "2d", 0, 0.5, 0.5], ["Cl", "4i", 0.2922, 0, 0.7096], ["Cl", "8j", 0.2416, 0.1404, 0.2424]]}}, "notes_on_the_results": {"notes": ["Through its 6 Cl, Cu shares edges with 2 Tc, and corners with 2 Tc. Through its 6 Cl, Tc shares edges with 2 Cu, and corners with 2 Cu.", "The strongest bonds, judged by their lengths, form layers, and the shortest contact between those is Cl–Cl at 3.60 Å."]}, "run_times": {"relaxation_and_ground_state": ["The learned potential PET-MAD, first guess at the structure, which DFT may not use (8 atoms): 9 s on 4 vCPUs (Intel Xeon).", "r²SCAN+rVV10 single point, 2 runs (8 atoms): 14 s (160 k-points, light settings) and 24 s (60 k-points, spin-polarised) on 4 vCPUs (Intel Xeon).", "r²SCAN+rVV10 single point, 21 runs (spin-polarised, light settings): from 7 s (8 atoms, 160 k-points) to 33 s (16 atoms, 96 k-points) on 16 vCPUs (Intel Xeon), summing to 5.4 min.", "r²SCAN+rVV10 relaxation, 3 runs (spin-polarised): from 41 s (8 atoms, 6×6×6 k-mesh, 8 steps) to 79 s (16 atoms, 256 k-points, 4 steps) on 16 vCPUs (Intel Xeon), summing to 2.7 min.", "r²SCAN+rVV10 single point with band energies, 3 runs (16 atoms, 256 k-points, spin-polarised): from 63 s (bands at 76 k-points) to 81 s (bands at 214 k-points) on 16 vCPUs (Intel Xeon), summing to 3.7 min.", "Together these used 3.2 vCPU-hours."]}}